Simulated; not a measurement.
{"formula": "Y3CuIn5", "space_group": "P-62m", "property": "electric field gradients and quadrupole couplings", "method": {"name": "r²SCAN", "program": "dft", "known_error": "In our tests on 74 crystals, 83 quadrupole couplings of various elements lay typically 10% from the measured ones, and within 25% four times in five, though small ones can be far off."}, "notes": ["The gradients are for atoms at rest. Vzz is the tensor's principal value of largest size. A coupling is the size of eQVzz/h, for the isotope's tabulated quadrupole moment Q (Stone, IAEA, INDC(NDS)-0833, 2021). A site's number counts its element's sites in the structure's order.", "Spin–orbit coupling is left out, which can move the gradients at and beside In. In our tests it moved some heavy elements' by next to nothing, and Bi's in Bi₂Se₃ by over half.", "At Y, In1 and In2, a coarser mesh of k-points may change the gradient by up to a quarter, or by 0.04 × 10²¹ V/m² where it is small."], "caution": "Some of these results are doubtful; see the notes after them.", "structure": {"cell": {"a": 7.518, "c": 4.398}, "sites": [["Y", "3f", 0.3947, 0, 0], ["Cu", "1a", 0, 0, 0], ["In", "2d", "1/3", "2/3", 0.5], ["In", "3g", 0.7615, 0, 0.5]], "relaxed_in": "r²SCAN", "starting_structure": "a guess, made by putting other elements into another crystal's structure, and relaxing or resizing it with learned potentials"}, "values": {"sites": {"Y": {"Vzz_1e21_V_per_m2": -3.35, "asymmetry": 0.3}, "Cu": {"Vzz_1e21_V_per_m2": -0.57, "asymmetry": 0.0, "Vzz_axis": "along c", "isotope": "63Cu", "quadrupole_coupling_size_MHz": 3.05, "highest_NQR_line_MHz": 1.52}, "In1": {"Vzz_1e21_V_per_m2": -13.6, "asymmetry": 0.0, "isotope": "115In", "quadrupole_coupling_size_MHz": 254, "highest_NQR_line_MHz": 42.3}, "In2": {"Vzz_1e21_V_per_m2": 6.62, "asymmetry": 0.69, "isotope": "115In", "quadrupole_coupling_size_MHz": 124, "highest_NQR_line_MHz": 19.8}}}, "ground_state": {"method": "r²SCAN", "program": "dft", "energy_above_hull_meV_per_atom": 5, "magnetic_order": "none"}, "notes_on_the_results": {"notes": ["At Cu, a coarser mesh of k-points changes the gradient by 6%.", "By Löwdin's projections, Cu's d orbitals hold 9.71 electrons, and dxy + dx²−y² − (dxz + dyz)/2 − dz² is +0.01, with z along the axis of Vzz. These counts move charge from anions to cations, so they compare only between sites with like neighbours, and to about 0.03 electron. A positive imbalance makes Vzz more positive, but uneven p orbitals, which aren't counted, often outweigh it."]}, "run_times": {"this_property": ["r²SCAN single point with electric field gradients (9 atoms, 2,299 k-points): 22 s on 16 vCPUs (AMD EPYC).", "r²SCAN single point with electric field gradients (9 atoms, 1,215 k-points): 39 s on 4 vCPUs (AMD EPYC).", "r²SCAN single point (9 atoms, 539 k-points): 33 s on 4 vCPUs (AMD EPYC).", "Together these used 11 vCPU-minutes."]}}